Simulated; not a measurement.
{"formula": "InCl", "space_group": "Cmcm", "property": "second-order optical susceptibility", "method": {"name": "the symmetry of the structure as r²SCAN+rVV10 relaxed it, within 0.03 Å", "program": "dft", "known_error": "It is exact for that structure, but the relaxation can lose a weak distortion, and can't find one that the starting structure's symmetry forbids."}, "notes": ["The remaining notes are on the crystal's structure and ground state.", "The gap of a halide in r²SCAN+rVV10 is typically 25 to 35% too narrow, by our tests."], "structure": {"cell": {"a": 4.187, "b": 12.122, "c": 4.434}, "sites": [["In", "4c", 0, 0.1075, 0.25], ["Cl", "4c", 0, 0.3395, 0.25]], "relaxed_in": "r²SCAN+rVV10", "starting_structure": "a calculated one from the Materials Project"}, "values": {"powder_d_pm_per_V": 0.0, "largest_d_with_pump_and_harmonic_polarised_alike_pm_per_V": 0.0}, "ground_state": {"method": "r²SCAN+rVV10", "program": "dft", "energy_above_hull_meV_per_atom": 7, "magnetic_order": "none"}, "notes_on_the_results": {"notes": ["It is zero, since the crystal has an inversion centre.", "The remaining notes are on the crystal's structure and ground state.", "The crystal's relaxation began in space group Cmc2_1 with 4 atoms in the primitive cell, and ended within 0.03 Å of the higher symmetry of space group Cmcm."]}}